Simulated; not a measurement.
{"material": "amorphous Zr₀.₈Ga₀.₂O₁.₉ on 4H-SiC", "family": "amorphous insulators on GaN and silicon carbide", "design": {"channel": "4H-SiC", "host": "Zr", "guest": "Ga", "share": 0.2, "nitrogen": 0}, "what": "one cell of amorphous Zr₀.₈Ga₀.₂O₁.₉", "formula": "Ga8Zr32O76", "method": "Quenched from the melt with the learned potential PET-MAD, which also gave the vibrations, and relaxed with its cell in r²SCAN (our DFT code). The gap with vibrations is from one snapshot, so its difference from the gap at rest is noisy. A gap is at Γ. It passes over one filled level for every 20 anions, and up to as many empty ones that are spread over fewer than ten atoms. The optical permittivity is from r²SCAN in VASP.", "check_against_measurements": {"summary": "Barriers for holes were compared with 18 photoemission values from three groups, mostly of simple oxides on GaN. A change of insulator within one group's values was 0.63 eV off, against 1.03 eV for predicting no change, but among the metal oxides alone it was hardly better than predicting no change. Barriers for electrons failed the same check (1.6 eV off, no better than no change), and oxynitrides, the interface's own dipole and the other properties are unchecked.", "properties": {"barrier for holes": {"bar": "missed, with an error in a change of 0.63 eV, where 0.5 was allowed and predicting no change gives 1.03", "least_change_taken_as_resolved": "0.65 eV"}}, "failed": {"barrier for electrons": "an error in a change of 1.63 eV, against a bar of 0.50 and 1.60 for predicting no change"}}, "known_limit": "Against 12 measured cases on GaN and SiC, ten of this method's conduction edges were within about 0.8 eV, as often high as low. MgO's was about 3 eV too low, and that of an oxide of Al and Ti 1.5 eV too high. So a change in the barrier for electrons between insulators was no better than predicting none.", "caveats": ["By our own rule, a cell is partly crystallised if its cations' strongest Bragg peak is over half a perfect crystal's. Glassy ones have 0.15 to 0.4 of it, and some lie between.", "The hybrid's gaps of these glasses can miss those of real films by about 2 eV either way. Silica's is 9.9 eV against a measured 8.9 (Afanas'ev and Stesmans, 2000), and MgO's barriers on GaN are 2.3 eV for holes and 0.1 for electrons, against a measured 1.2 and 2.8 (Supardan and colleagues, 2019)."], "quench_ps": 13.8, "partly_crystallised": false, "density_g_cm3": 5.005, "optical_permittivity_zz": 4.108, "gap_ev": {"r2scan": 4.136, "hse06": 5.221, "dielectric_dependent_pbe0": 5.923, "dielectric_dependent_pbe0_with_vibrations": 5.693}, "cations": {"Ga": {"anions_around": 4.5, "median_bond_angstrom": 1.887}, "Zr": {"anions_around": 6.375, "median_bond_angstrom": 2.122}}, "largest_force_left_ev_angstrom": 0.041, "structure_from_learned_potential": {"lattice_angstrom": [[11.547, 0.0, 0.0], [0.0, 11.547, 0.0], [0.0, 0.0, 11.547]], "sites_fractional": [["O", 0.1348, 0.4245, 0.796], ["O", 0.0397, 0.5668, 0.9486], ["O", 0.7135, 0.512, 0.1522], ["O", 0.0132, 0.707, 0.1808], ["O", 0.792, 0.5967, 0.4929], ["O", 0.5972, 0.4778, 0.5902], ["O", 0.1025, 0.1952, 0.7464], ["Zr", 0.2239, 0.6529, 0.4978], ["O", 0.1914, 0.7305, 0.0117], ["O", 0.688, 0.8559, 0.7718], ["O", 0.256, 0.2807, 0.9267], ["O", 0.5437, 0.7213, 0.935], ["O", 0.5051, 0.8939, 0.2931], ["O", 0.9105, 0.2571, 0.2245], ["Zr", 0.0058, 0.3699, 0.31], ["O", 0.7658, 0.0829, 0.839], ["Zr", 0.2792, 0.4671, 0.2554], ["Zr", 0.2741, 0.8093, 0.7223], ["O", 0.1625, 0.7802, 0.3515], ["O", 0.7079, 0.4368, 0.3603], ["O", 0.1305, 0.7917, 0.8219], ["Zr", 0.7397, 0.152, 0.6748], ["Zr", 0.7656, 0.4217, 0.5143], ["Zr", 0.4284, 0.3981, 0.9607], ["Zr", 0.5269, 0.3371, 0.6605], ["O", 0.1593, 0.5449, 0.3623], ["Zr", 0.3774, 0.6775, 0.0135], ["O", 0.5843, 0.7386, 0.5483], ["O", 0.1889, 0.3234, 0.3148], ["Ga", 0.9125, 0.6447, 0.8778], ["Zr", 0.5633, 0.4516, 0.2348], ["Zr", 0.5037, 0.6006, 0.4829], ["O", 0.3892, 0.2671, 0.5771], ["O", 0.3569, 0.556, 0.5596], ["O", 0.6026, 0.2895, 0.2249], ["O", 0.163, 0.3127, 0.5668], ["Ga", 0.4304, 0.0078, 0.3744], ["O", 0.3203, 0.1136, 0.1147], ["O", 0.6987, 0.7335, 0.1375], ["O", 0.3931, 0.3639, 0.1434], ["Zr", 0.6136, 0.111, 0.9406], ["O", 0.9121, 0.7857, 0.9638], ["Ga", 0.9169, 0.6249, 0.5963], ["O", 0.4958, 0.9858, 0.5137], ["O", 0.6689, 0.2694, 0.5644], ["Ga", 0.0233, 0.6601, 0.3393], ["O", 0.9716, 0.9572, 0.3798], ["O", 0.7922, 0.5457, 0.911], ["O", 0.1439, 0.1113, 0.3522], ["Zr", 0.7592, 0.3621, 0.8874], ["Zr", 0.4031, 0.0442, 0.6582], ["Zr", 0.8233, 0.9237, 0.883], ["Ga", 0.9136, 0.0097, 0.5191], ["O", 0.6645, 0.9305, 0.9774], ["O", 0.3401, 0.6932, 0.8398], ["O", 0.93, 0.5231, 0.2995], ["O", 0.3636, 0.1729, 0.7706], ["Zr", 0.2556, 0.3077, 0.7269], ["O", 0.5999, 0.4413, 0.9311], ["O", 0.076, 0.9339, 0.1597], ["Zr", 0.619, 0.8899, 0.608], ["Zr", 0.1553, 0.9408, 0.4379], ["O", 0.9329, 0.3358, 0.4623], ["O", 0.424, 0.4625, 0.3504], ["O", 0.8387, 0.2957, 0.7435], ["O", 0.2758, 0.0645, 0.5266], ["Zr", 0.2629, 0.2221, 0.4448], ["Ga", 0.1129, 0.6183, 0.1002], ["O", 0.2525, 0.8301, 0.5512], ["O", 0.5789, 0.0665, 0.6957], ["O", 0.9054, 0.154, 0.5915], ["O", 0.2495, 0.9853, 0.7552], ["O", 0.7331, 0.2357, 0.0084], ["Zr", 0.079, 0.8728, 0.9701], ["O", 0.9166, 0.4671, 0.6347], ["Ga", 0.0929, 0.0364, 0.7315], ["O", 0.055, 0.9733, 0.5888], ["Zr", 0.7637, 0.6112, 0.3017], ["O", 0.7673, 0.9811, 0.5717], ["O", 0.0344, 0.6706, 0.5011], ["Zr", 0.657, 0.6052, 0.0156], ["O", 0.7585, 0.946, 0.2325], ["O", 0.4915, 0.5516, 0.0807], ["O", 0.5903, 0.6169, 0.325], ["O", 0.2833, 0.6312, 0.1787], ["O", 0.9889, 0.9691, 0.8324], ["Zr", 0.3349, 0.7903, 0.2634], ["O", 0.1202, 0.4559, 0.1341], ["O", 0.2837, 0.5115, 0.9633], ["Zr", 0.3213, 0.1038, 0.9326], ["O", 0.9343, 0.3281, 0.9583], ["Zr", 0.6159, 0.8918, 0.1569], ["O", 0.0827, 0.2082, 0.0798], ["O", 0.4072, 0.1636, 0.3405], ["O", 0.627, 0.2639, 0.7938], ["O", 0.8695, 0.7488, 0.3343], ["O", 0.9078, 0.7001, 0.733], ["Zr", 0.1069, 0.3671, 0.9764], ["Zr", 0.4721, 0.1976, 0.1747], ["Zr", 0.1635, 0.0824, 0.1756], ["Zr", 0.182, 0.6028, 0.8385], ["O", 0.4041, 0.4012, 0.7793], ["Ga", 0.5487, 0.8623, 0.8605], ["O", 0.4638, 0.0011, 0.9045], ["O", 0.4523, 0.8724, 0.7167], ["O", 0.4745, 0.2225, 0.9822], ["O", 0.182, 0.0114, 0.9788], ["O", 0.2884, 0.9555, 0.3089], ["O", 0.1896, 0.6464, 0.6737], ["Zr", 0.9136, 0.8788, 0.2293], ["Zr", 0.897, 0.1883, 0.0694], ["O", 0.8921, 0.0146, 0.042], ["O", 0.377, 0.7023, 0.3992], ["Zr", 0.99, 0.3068, 0.636], ["O", 0.5757, 0.0698, 0.1156], ["O", 0.421, 0.8139, 0.1085]]}, "structure_after_r2scan": {"lattice_angstrom": [[11.272, 0.038, -0.249], [0.038, 11.75, -0.11], [-0.249, -0.11, 11.762]], "sites_fractional": [["O", 0.1266, 0.4194, 0.7895], ["O", 0.0492, 0.5748, 0.9579], ["O", 0.717, 0.5131, 0.1481], ["O", 0.0123, 0.7036, 0.183], ["O", 0.7981, 0.5899, 0.4909], ["O", 0.6023, 0.4872, 0.5815], ["O", 0.0994, 0.1908, 0.7453], ["Zr", 0.2308, 0.6575, 0.4968], ["O", 0.2005, 0.7513, 0.0369], ["O", 0.6914, 0.8553, 0.7777], ["O", 0.2605, 0.2819, 0.9259], ["O", 0.5409, 0.7225, 0.9376], ["O", 0.5108, 0.8941, 0.2949], ["O", 0.9104, 0.2695, 0.2241], ["Zr", 0.0071, 0.3734, 0.3184], ["O", 0.7316, 0.08, 0.8306], ["Zr", 0.2815, 0.4646, 0.2562], ["Zr", 0.2732, 0.8046, 0.7292], ["O", 0.1517, 0.7839, 0.3565], ["O", 0.7019, 0.4441, 0.3522], ["O", 0.1312, 0.7871, 0.8268], ["Zr", 0.7259, 0.1576, 0.6716], ["Zr", 0.7582, 0.4166, 0.5059], ["Zr", 0.4276, 0.3947, 0.9583], ["Zr", 0.5196, 0.359, 0.6508], ["O", 0.1673, 0.5497, 0.3582], ["Zr", 0.3742, 0.6736, 0.0135], ["O", 0.5957, 0.7372, 0.5488], ["O", 0.1929, 0.3277, 0.3221], ["Ga", 0.9162, 0.6479, 0.8859], ["Zr", 0.5653, 0.4521, 0.2239], ["Zr", 0.5143, 0.6052, 0.4705], ["O", 0.38, 0.2746, 0.5779], ["O", 0.3673, 0.5555, 0.5452], ["O", 0.6113, 0.292, 0.2131], ["O", 0.1527, 0.3008, 0.5666], ["Ga", 0.4338, 0.0032, 0.3758], ["O", 0.3206, 0.1238, 0.116], ["O", 0.7068, 0.7291, 0.1402], ["O", 0.3952, 0.3648, 0.1438], ["Zr", 0.6283, 0.1079, 0.9737], ["O", 0.9128, 0.7939, 0.9519], ["Ga", 0.9273, 0.5987, 0.5971], ["O", 0.4734, 0.9569, 0.5167], ["O", 0.6598, 0.2751, 0.5568], ["Ga", 0.0267, 0.6553, 0.3415], ["O", 0.9722, 0.9585, 0.3866], ["O", 0.7887, 0.5568, 0.9042], ["O", 0.1438, 0.112, 0.3422], ["Zr", 0.76, 0.3714, 0.8743], ["Zr", 0.3951, 0.0349, 0.66], ["Zr", 0.8195, 0.9411, 0.8889], ["Ga", 0.9057, 0.0096, 0.52], ["O", 0.6628, 0.9223, 0.9876], ["O", 0.3296, 0.686, 0.8468], ["O", 0.9315, 0.5228, 0.2974], ["O", 0.3561, 0.1667, 0.7686], ["Zr", 0.2522, 0.3001, 0.7247], ["O", 0.5981, 0.4453, 0.9252], ["O", 0.052, 0.9462, 0.1435], ["Zr", 0.6166, 0.8865, 0.613], ["Zr", 0.1546, 0.9426, 0.4427], ["O", 0.9307, 0.3415, 0.462], ["O", 0.4364, 0.4643, 0.3454], ["O", 0.8477, 0.2717, 0.7565], ["O", 0.268, 0.0674, 0.5291], ["Zr", 0.2588, 0.2201, 0.4466], ["Ga", 0.1203, 0.6231, 0.104], ["O", 0.2473, 0.8329, 0.5594], ["O", 0.5672, 0.0708, 0.6733], ["O", 0.8896, 0.1562, 0.5794], ["O", 0.2462, 0.9794, 0.7614], ["O", 0.7313, 0.2575, 0.9951], ["Zr", 0.0892, 0.8718, 0.9696], ["O", 0.8896, 0.4489, 0.6426], ["Ga", 0.0894, 0.0349, 0.7361], ["O", 0.0499, 0.9743, 0.5932], ["Zr", 0.7656, 0.6122, 0.2992], ["O", 0.7613, 0.9776, 0.5746], ["O", 0.0413, 0.6469, 0.5043], ["Zr", 0.6577, 0.605, 0.0144], ["O", 0.7688, 0.9373, 0.2285], ["O", 0.4906, 0.5471, 0.0724], ["O", 0.5885, 0.6256, 0.3129], ["O", 0.2878, 0.6259, 0.1797], ["O", 0.9878, 0.9788, 0.8409], ["Zr", 0.3381, 0.7896, 0.2608], ["O", 0.1267, 0.4569, 0.1346], ["O", 0.2746, 0.5081, 0.9589], ["Zr", 0.3284, 0.1076, 0.9335], ["O", 0.9372, 0.3485, 0.9603], ["Zr", 0.6167, 0.8824, 0.1587], ["O", 0.0843, 0.21, 0.0759], ["O", 0.4138, 0.1576, 0.3483], ["O", 0.6268, 0.2884, 0.7707], ["O", 0.8766, 0.744, 0.3446], ["O", 0.9772, 0.6381, 0.7453], ["Zr", 0.1155, 0.3775, 0.9771], ["Zr", 0.4737, 0.1976, 0.1871], ["Zr", 0.162, 0.083, 0.1698], ["Zr", 0.1662, 0.5938, 0.819], ["O", 0.3977, 0.4005, 0.7785], ["Ga", 0.5528, 0.8625, 0.8669], ["O", 0.4737, 0.0087, 0.9047], ["O", 0.4526, 0.8679, 0.7252], ["O", 0.4822, 0.2208, 0.9887], ["O", 0.1957, 0.0062, 0.985], ["O", 0.2852, 0.9504, 0.3084], ["O", 0.2073, 0.6454, 0.6678], ["Zr", 0.9226, 0.8674, 0.2407], ["Zr", 0.8975, 0.2143, 0.0666], ["O", 0.8404, 0.0565, 0.0271], ["O", 0.3797, 0.7122, 0.4], ["Zr", 0.9807, 0.2961, 0.6381], ["O", 0.5765, 0.0653, 0.1338], ["O", 0.4328, 0.8023, 0.1163]]}, "run_times": ["r²SCAN and HSE06 on the channel's crystal in our DFT code (8 atoms): 8 s on 16 vCPUs (Intel Xeon).", "melt, quench and vibrations of the glass with PET-MAD, 6 runs (116 atoms): 1,118 to 2,377 s each on 4 vCPUs (AMD EPYC, Intel Xeon).", "r²SCAN relaxation of the glass in our DFT code, 6 runs (116 atoms): 289 to 874 s each on 16 vCPUs (AMD EPYC, Intel Xeon).", "levels of the glass in our DFT code, once with HSE06 and twice with dielectric-dependent PBE0, 6 runs (116 atoms): 383 to 644 s each on 16 vCPUs (AMD EPYC, Intel Xeon).", "melt and quench of the insulator on the channel with PET-MAD, 10 runs (267 atoms): 562 to 1,664 s each on 16 vCPUs (AMD EPYC, Intel Xeon).", "r²SCAN relaxation of the stack in our DFT code, 10 runs (363 atoms): 187 to 596 s each on 16 vCPUs (AMD EPYC, Intel Xeon)."]}